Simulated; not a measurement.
{"material": "amorphous Ti₀.₉Sc₀.₁O₁.₉₅ on monolayer MoTe₂", "family": "amorphous insulators on monolayer channels", "design": {"channel": "MoTe2", "host": "Ti", "guest": "Sc", "share": 0.1, "nitrogen": 0}, "what": "one periodic stack of amorphous Ti₀.₉Sc₀.₁O₁.₉₅ and monolayer MoTe₂, with two interfaces", "formula": "Mo12Sc4Ti40H8O90Te24", "method": "A stack is periodic, with one perfect trigonal prismatic sheet of 12 formula units between the two faces of a film of the insulator. The film was melted and quenched alone by the learned potential PET-MAD, with every mass set to 25 u, and four hydrogens on each face, which extra anions balance (two H₂O in an oxide). Restraints kept it within 21 Å, the anions apart, and each hydrogen on an anion near its face. That potential, with D3's dispersion, laid the sheet on the film and set the stack's height. Then r²SCAN+rVV10 relaxed its atoms for up to about eight steps at Γ, and r²SCAN at one other k-point lined up the sheet and the film's middle by the potentials at their atoms. The insulator's edges are medians over 6 cells of the glass alone, which PET-MAD quenched and r²SCAN relaxed. They are from PBE0 with 1/ε∞ of exact exchange, in one snapshot of PET-MAD's zero-point and 300 K vibrations. The sheet is cut from the 2H crystal, as r²SCAN+rVV10 relaxes that. Its edges are the free sheet's in HSE06, each moved as spin–orbit coupling moves r²SCAN's. The code is our DFT code, but for the crystal, the spin–orbit shifts and the glass's ε∞, which are VASP's.", "check_against_measurements": {"summary": "This method failed its check, against 20 barriers for holes by photoemission on MoS₂ and WS₂ of one or more layers. A change of insulator was 1.31 eV off (root mean square), where 0.5 was allowed and predicting no change gives 1.28. The values were 1.0 eV off, and the worst, one each of TiO₂ and ZnO, 2.5 eV. Three changes of channel on silica were 0.95 eV off, against 0.57. Six conduction edges by internal photoemission were from 0.4 eV too low to 1.4 eV too high. These figures are from before hydrogen was tethered to the anions in the melt. The channel's gap, which the barrier for electrons subtracts, is unchecked, as are the density, the permittivity and the bonds.", "properties": {}}, "caveats": ["The barriers rest on the dipoles of the film's faces, which the potential and the assumed amount of hydrogen set, and the standard errors leave that out. The potential feels no long-range field, and nothing keeps a film unpolarised. So a stack's barriers are for the film's middle, between faces whose own can differ by 2 eV. An insulator that is grown on a sheet may meet it quite differently, and its screening of the sheet's gap isn't included.", "A stack has a gap if r²SCAN gives it over 0.3 eV at its one k-point. The others are averaged in, and the mean is unsound if they are the majority.", "By our own rule, a cell is partly crystallised if its cations' strongest Bragg peak is over half a perfect crystal's. Glassy ones have 0.15 to 0.4 of it, and some lie between.", "The hybrid's gaps of these glasses can miss those of real films by about 2 eV either way. Silica's is 9.9 eV against a measured 8.9 (Afanas'ev and Stesmans, 2000).", "The quick quench leaves defects in some films, such as molecules of water, or silicon with under four anions."], "this_stack": {"electron_barrier_ev": -0.228, "hole_barrier_ev": 3.623, "r2scan_gap_at_one_k_point_ev": 0.57}, "mean_of_all_stacks": {"electron_barrier_ev": -0.042, "hole_barrier_ev": 3.437, "percent_with_a_gap": 100.0}, "partly_crystallised": false, "strongest_bragg_peak_of_the_cations": 0.177, "closest_pair_across_without_hydrogen": {"atoms": "Te–O", "angstrom": 3.03}, "hydrogens_on_no_anion": 0, "quench_ps": 14.1, "structure_from_learned_potential": {"lattice_angstrom": [[12.271, 0.0, 0.0], [-6.135, 10.627, 0.0], [0.0, 0.0, 23.753]], "sites_fractional": [["Mo", 0.1359, 0.6463, 0.0633], ["Te", 0.8024, 0.3111, 0.9877], ["Te", 0.8032, 0.3135, 0.1389], ["Mo", 0.3023, 0.9781, 0.064], ["Te", 0.9692, 0.6468, 0.9877], ["Te", 0.9668, 0.6444, 0.1379], ["Mo", 0.1349, 0.1452, 0.0645], ["Te", 0.8012, 0.8118, 0.9881], ["Te", 0.8019, 0.8129, 0.1402], ["Mo", 0.302, 0.4779, 0.064], ["Te", 0.9692, 0.1447, 0.9879], ["Te", 0.968, 0.1454, 0.1397], ["Mo", 0.4676, 0.8118, 0.0631], ["Te", 0.1365, 0.4788, 0.9879], ["Te", 0.1348, 0.4791, 0.139], ["Mo", 0.469, 0.312, 0.0641], ["Te", 0.1338, 0.9776, 0.9896], ["Te", 0.1351, 0.978, 0.1397], ["Mo", 0.6362, 0.6459, 0.0644], ["Te", 0.3018, 0.3105, 0.9884], ["Te", 0.3023, 0.3118, 0.1399], ["Mo", 0.802, 0.9787, 0.0639], ["Te", 0.4694, 0.6439, 0.9889], ["Te", 0.4685, 0.6461, 0.1391], ["Mo", 0.6367, 0.1453, 0.0641], ["Te", 0.302, 0.8128, 0.9871], ["Te", 0.3019, 0.8118, 0.1395], ["Mo", 0.8015, 0.4785, 0.0626], ["Te", 0.4706, 0.1454, 0.9893], ["Te", 0.4693, 0.1449, 0.1395], ["Mo", 0.967, 0.812, 0.0641], ["Te", 0.6342, 0.4787, 0.9878], ["Te", 0.6367, 0.4786, 0.1394], ["Mo", 0.969, 0.3117, 0.0634], ["Te", 0.6355, 0.9787, 0.9878], ["Te", 0.6339, 0.9768, 0.1389], ["O", 0.7525, 0.2533, 0.7584], ["Ti", 0.6086, 0.4815, 0.4147], ["O", 0.1427, 0.6857, 0.7378], ["O", 0.7684, 0.1336, 0.2458], ["O", 0.0883, 0.986, 0.4231], ["Ti", 0.8405, 0.7094, 0.3815], ["Ti", 0.9055, 0.2496, 0.7662], ["O", 0.7136, 0.8066, 0.5618], ["O", 0.6787, 0.3622, 0.4244], ["O", 0.165, 0.193, 0.6993], ["O", 0.8958, 0.0583, 0.4427], ["Ti", 0.547, 0.4944, 0.7349], ["O", 0.6838, 0.5802, 0.3557], ["O", 0.1641, 0.4695, 0.4808], ["O", 0.413, 0.4112, 0.6897], ["Ti", 0.5572, 0.2052, 0.4594], ["O", 0.4172, 0.8949, 0.7277], ["O", 0.3391, 0.6439, 0.7392], ["Ti", 0.9133, 0.013, 0.794], ["O", 0.231, 0.9473, 0.7804], ["O", 0.3108, 0.1115, 0.3588], ["O", 0.0916, 0.5106, 0.5767], ["O", 0.3934, 0.1675, 0.4663], ["Ti", 0.0813, 0.8799, 0.4736], ["O", 0.5595, 0.1563, 0.2748], ["O", 0.5382, 0.9162, 0.5816], ["O", 0.2518, 0.9094, 0.4444], ["O", 0.9214, 0.2164, 0.6924], ["Ti", 0.9064, 0.596, 0.4841], ["O", 0.3286, 0.6726, 0.4197], ["O", 0.799, 0.0767, 0.7929], ["Ti", 0.6832, 0.3248, 0.7089], ["Ti", 0.2323, 0.0418, 0.6094], ["Ti", 0.2526, 0.8596, 0.725], ["Ti", 0.6455, 0.6857, 0.6188], ["O", 0.9568, 0.2866, 0.4254], ["O", 0.2945, 0.4234, 0.5741], ["Sc", 0.8379, 0.7761, 0.7237], ["O", 0.5272, 0.0415, 0.8234], ["O", 0.8366, 0.4319, 0.6738], ["O", 0.0571, 0.4897, 0.6799], ["O", 0.9263, 0.2984, 0.5507], ["O", 0.9084, 0.6701, 0.7355], ["Ti", 0.2709, 0.33, 0.6442], ["Ti", 0.8271, 0.3346, 0.412], ["O", 0.3, 0.0723, 0.8843], ["O", 0.0341, 0.2038, 0.7916], ["O", 0.8335, 0.7658, 0.636], ["O", 0.8398, 0.8549, 0.3951], ["O", 0.4585, 0.3565, 0.3848], ["Ti", 0.2046, 0.0576, 0.8224], ["O", 0.9354, 0.8801, 0.5149], ["O", 0.9444, 0.4925, 0.4446], ["Sc", 0.6173, 0.0592, 0.7539], ["O", 0.9409, 0.0957, 0.3243], ["O", 0.5016, 0.0241, 0.4834], ["Ti", 0.4882, 0.7933, 0.7087], ["O", 0.5553, 0.7815, 0.772], ["Ti", 0.3454, 0.9538, 0.5142], ["O", 0.1929, 0.9614, 0.5393], ["O", 0.2276, 0.9411, 0.6665], ["O", 0.1041, 0.632, 0.364], ["Ti", 0.8766, 0.1826, 0.4937], ["O", 0.6043, 0.3361, 0.6328], ["O", 0.767, 0.6074, 0.4523], ["O", 0.2935, 0.718, 0.6304], ["O", 0.5771, 0.5369, 0.5859], ["Ti", 0.198, 0.303, 0.7702], ["O", 0.6553, 0.6454, 0.7001], ["Ti", 0.1435, 0.6738, 0.5806], ["O", 0.4013, 0.6994, 0.8667], ["O", 0.0431, 0.6906, 0.633], ["O", 0.0859, 0.2684, 0.6164], ["Ti", 0.1607, 0.5168, 0.7384], ["Ti", 0.6988, 0.0094, 0.6096], ["O", 0.5168, 0.5778, 0.4434], ["O", 0.4296, 0.6456, 0.525], ["O", 0.7718, 0.0322, 0.5287], ["Ti", 0.3196, 0.2216, 0.4103], ["Ti", 0.0871, 0.7267, 0.313], ["Ti", 0.899, 0.8982, 0.5883], ["O", 0.3026, 0.7927, 0.5342], ["O", 0.5257, 0.1194, 0.3887], ["O", 0.9379, 0.7262, 0.3199], ["Sc", 0.774, 0.8909, 0.4786], ["O", 0.6942, 0.0327, 0.3566], ["Ti", 0.012, 0.1249, 0.6629], ["O", 0.2748, 0.2204, 0.7993], ["Ti", 0.8236, 0.1476, 0.3176], ["O", 0.7868, 0.8359, 0.7989], ["O", 0.9833, 0.7387, 0.4298], ["Ti", 0.571, 0.9929, 0.4089], ["O", 0.3023, 0.3574, 0.465], ["O", 0.0389, 0.0037, 0.836], ["Ti", 0.4069, 0.6142, 0.8046], ["O", 0.063, 0.2343, 0.5034], ["O", 0.7174, 0.1656, 0.6134], ["O", 0.8554, 0.0118, 0.6232], ["O", 0.6075, 0.2572, 0.5382], ["O", 0.7338, 0.1916, 0.4564], ["O", 0.6009, 0.8572, 0.4466], ["O", 0.1009, 0.6564, 0.247], ["O", 0.0532, 0.7032, 0.5222], ["Ti", 0.4698, 0.6962, 0.4509], ["Ti", 0.9786, 0.0342, 0.3875], ["Ti", 0.9846, 0.6017, 0.696], ["O", 0.2561, 0.458, 0.8085], ["O", 0.5107, 0.7138, 0.6394], ["Ti", 0.6392, 0.4215, 0.5616], ["Ti", 0.1619, 0.5598, 0.4137], ["Ti", 0.5623, 0.1714, 0.6104], ["O", 0.5342, 0.4117, 0.4998], ["O", 0.942, 0.9824, 0.7233], ["O", 0.3041, 0.2131, 0.6119], ["O", 0.1475, 0.1998, 0.3924], ["Ti", 0.3334, 0.9765, 0.3745], ["O", 0.6377, 0.9513, 0.6847], ["O", 0.2258, 0.8812, 0.3204], ["Sc", 0.9255, 0.3443, 0.6326], ["Ti", 0.4204, 0.4682, 0.5109], ["O", 0.8012, 0.5124, 0.5474], ["Ti", 0.128, 0.3197, 0.4305], ["O", 0.4323, 0.8929, 0.3742], ["O", 0.5076, 0.5425, 0.7993], ["O", 0.5631, 0.1539, 0.6917], ["O", 0.83, 0.2985, 0.3396], ["O", 0.2031, 0.4054, 0.7063], ["O", 0.06, 0.0149, 0.6171], ["O", 0.6258, 0.4053, 0.7505], ["O", 0.169, 0.4417, 0.3744], ["Ti", 0.1217, 0.3774, 0.5479], ["Ti", 0.4172, 0.7532, 0.5818], ["O", 0.019, 0.4135, 0.7836], ["O", 0.4029, 0.0567, 0.5858], ["H", 0.5198, 0.2046, 0.2655], ["H", 0.6946, 0.145, 0.2463], ["H", 0.564, 0.1598, 0.3159], ["H", 0.1267, 0.5944, 0.25], ["H", 0.4616, 0.7884, 0.8669], ["H", 0.3864, 0.0976, 0.8748], ["H", 0.6976, 0.8151, 0.795], ["H", 0.4383, 0.9821, 0.823]]}, "structure_after_r2scan": {"lattice_angstrom": [[12.271, 0.0, 0.0], [-6.135, 10.627, 0.0], [0.0, 0.0, 23.753]], "sites_fractional": [["Mo", 0.1022, 0.5836, 0.0574], ["Te", 0.766, 0.2489, 0.9804], ["Te", 0.7673, 0.2537, 0.1334], ["Mo", 0.2615, 0.9128, 0.0584], ["Te", 0.9323, 0.5838, 0.9825], ["Te", 0.929, 0.5814, 0.1303], ["Mo", 0.1027, 0.083, 0.0574], ["Te", 0.7655, 0.7501, 0.9806], ["Te", 0.7656, 0.75, 0.1341], ["Mo", 0.2614, 0.4129, 0.058], ["Te", 0.9328, 0.0835, 0.9832], ["Te", 0.9325, 0.0836, 0.1315], ["Mo", 0.4326, 0.7533, 0.057], ["Te", 0.0996, 0.4173, 0.9809], ["Te", 0.0986, 0.4176, 0.1342], ["Mo", 0.4323, 0.2554, 0.0578], ["Te", 0.099, 0.916, 0.9813], ["Te", 0.0976, 0.9158, 0.1344], ["Mo", 0.603, 0.5834, 0.0573], ["Te", 0.2651, 0.2505, 0.9811], ["Te", 0.2649, 0.2497, 0.1343], ["Mo", 0.7623, 0.9129, 0.0575], ["Te", 0.4318, 0.5817, 0.9836], ["Te", 0.4327, 0.5835, 0.1316], ["Mo", 0.6059, 0.0837, 0.0586], ["Te", 0.2653, 0.7511, 0.9812], ["Te", 0.267, 0.7499, 0.1337], ["Mo", 0.7603, 0.4125, 0.0558], ["Te", 0.4359, 0.084, 0.9865], ["Te", 0.4335, 0.0849, 0.1319], ["Mo", 0.9315, 0.7534, 0.0573], ["Te", 0.597, 0.4165, 0.9799], ["Te", 0.5999, 0.4175, 0.1337], ["Mo", 0.9329, 0.2544, 0.0574], ["Te", 0.5998, 0.9172, 0.9812], ["Te", 0.599, 0.915, 0.1343], ["O", 0.7558, 0.2634, 0.7632], ["Ti", 0.6201, 0.5014, 0.4181], ["O", 0.1513, 0.6984, 0.7363], ["O", 0.7636, 0.1155, 0.2508], ["O", 0.102, 0.0059, 0.4232], ["Ti", 0.8461, 0.73, 0.3844], ["Ti", 0.9107, 0.262, 0.7708], ["O", 0.7279, 0.8283, 0.5622], ["O", 0.6974, 0.3884, 0.4262], ["O", 0.1741, 0.2095, 0.7033], ["O", 0.9162, 0.0865, 0.4464], ["Ti", 0.5584, 0.513, 0.7369], ["O", 0.6878, 0.6025, 0.3593], ["O", 0.1827, 0.4905, 0.482], ["O", 0.4255, 0.4319, 0.6912], ["Ti", 0.5771, 0.2325, 0.461], ["O", 0.4264, 0.9121, 0.7297], ["O", 0.3469, 0.6589, 0.7377], ["Ti", 0.9194, 0.026, 0.7969], ["O", 0.231, 0.9633, 0.7704], ["O", 0.3223, 0.1268, 0.3634], ["O", 0.1402, 0.5626, 0.5727], ["O", 0.4069, 0.1793, 0.4717], ["Ti", 0.0979, 0.8995, 0.4729], ["O", 0.4682, 0.0717, 0.291], ["O", 0.5574, 0.9422, 0.5814], ["O", 0.2672, 0.9312, 0.4429], ["O", 0.9269, 0.2243, 0.6973], ["Ti", 0.9212, 0.6199, 0.4862], ["O", 0.3404, 0.6949, 0.4217], ["O", 0.8037, 0.0879, 0.796], ["Ti", 0.6905, 0.3376, 0.7134], ["Ti", 0.2453, 0.0617, 0.6088], ["Ti", 0.2617, 0.872, 0.7209], ["Ti", 0.6576, 0.707, 0.62], ["O", 0.9764, 0.3144, 0.4282], ["O", 0.3083, 0.4446, 0.5779], ["Sc", 0.848, 0.7918, 0.7251], ["O", 0.5253, 0.0477, 0.826], ["O", 0.8451, 0.4412, 0.6785], ["O", 0.0693, 0.5032, 0.6759], ["O", 0.9496, 0.3362, 0.5541], ["O", 0.9156, 0.6823, 0.7352], ["Ti", 0.281, 0.3498, 0.6477], ["Ti", 0.8456, 0.3579, 0.4131], ["O", 0.301, 0.0678, 0.8775], ["O", 0.0395, 0.2194, 0.7963], ["O", 0.8437, 0.7844, 0.6375], ["O", 0.8497, 0.8787, 0.3991], ["O", 0.471, 0.3687, 0.3908], ["Ti", 0.212, 0.0714, 0.8185], ["O", 0.9498, 0.9022, 0.516], ["O", 0.9595, 0.5158, 0.448], ["Sc", 0.6224, 0.0694, 0.7584], ["O", 0.957, 0.1203, 0.3283], ["O", 0.5243, 0.0514, 0.4864], ["Ti", 0.4915, 0.8064, 0.7077], ["O", 0.5629, 0.7954, 0.7699], ["Ti", 0.3626, 0.9903, 0.5103], ["O", 0.2067, 0.9897, 0.5378], ["O", 0.2363, 0.9447, 0.6583], ["O", 0.1065, 0.6364, 0.3627], ["Ti", 0.8965, 0.2117, 0.4976], ["O", 0.6179, 0.3566, 0.6352], ["O", 0.7784, 0.6291, 0.4545], ["O", 0.3169, 0.7591, 0.6352], ["O", 0.5888, 0.558, 0.5862], ["Ti", 0.2046, 0.3206, 0.7749], ["O", 0.6652, 0.6632, 0.7007], ["Ti", 0.1651, 0.7134, 0.5823], ["O", 0.4132, 0.7233, 0.8639], ["O", 0.0455, 0.7006, 0.6335], ["O", 0.0949, 0.2881, 0.6198], ["Ti", 0.1678, 0.5316, 0.7376], ["Ti", 0.7134, 0.03, 0.6143], ["O", 0.5268, 0.5939, 0.4479], ["O", 0.4389, 0.6672, 0.5275], ["O", 0.7901, 0.0613, 0.5307], ["Ti", 0.3304, 0.2342, 0.4157], ["Ti", 0.0831, 0.731, 0.3134], ["Ti", 0.9127, 0.9166, 0.5893], ["O", 0.3223, 0.8287, 0.536], ["O", 0.5497, 0.1458, 0.3927], ["O", 0.9387, 0.7384, 0.3234], ["Sc", 0.7884, 0.9179, 0.4812], ["O", 0.713, 0.0499, 0.3651], ["Ti", 0.0245, 0.141, 0.6659], ["O", 0.2834, 0.2398, 0.8015], ["Ti", 0.8314, 0.1597, 0.3199], ["O", 0.794, 0.8483, 0.7997], ["O", 0.9934, 0.7576, 0.4305], ["Ti", 0.583, 0.0149, 0.4131], ["O", 0.3171, 0.3724, 0.4708], ["O", 0.0475, 0.0161, 0.8346], ["Ti", 0.4169, 0.6342, 0.8047], ["O", 0.0789, 0.2613, 0.5078], ["O", 0.7347, 0.1886, 0.6169], ["O", 0.8685, 0.0302, 0.624], ["O", 0.6278, 0.2817, 0.5407], ["O", 0.7558, 0.2233, 0.4607], ["O", 0.6106, 0.875, 0.4515], ["O", 0.0809, 0.6636, 0.2457], ["O", 0.0686, 0.7337, 0.523], ["Ti", 0.4803, 0.7146, 0.4538], ["Ti", 0.992, 0.0558, 0.3901], ["Ti", 0.9912, 0.6126, 0.6964], ["O", 0.2614, 0.4783, 0.8089], ["O", 0.5246, 0.7373, 0.6387], ["Ti", 0.6549, 0.4431, 0.5646], ["Ti", 0.176, 0.5769, 0.4144], ["Ti", 0.5769, 0.1927, 0.6121], ["O", 0.548, 0.4278, 0.5025], ["O", 0.9487, 0.9989, 0.7252], ["O", 0.3134, 0.232, 0.6158], ["O", 0.1645, 0.2205, 0.3967], ["Ti", 0.3471, 0.9906, 0.3651], ["O", 0.6475, 0.9719, 0.6862], ["O", 0.2221, 0.8877, 0.3207], ["Sc", 0.9287, 0.3474, 0.6382], ["Ti", 0.4361, 0.4876, 0.5152], ["O", 0.8163, 0.5387, 0.5501], ["Ti", 0.1456, 0.3405, 0.4347], ["O", 0.4465, 0.9118, 0.3773], ["O", 0.5159, 0.5599, 0.8004], ["O", 0.5717, 0.1705, 0.6931], ["O", 0.8409, 0.3123, 0.341], ["O", 0.2134, 0.4201, 0.7081], ["O", 0.0725, 0.0335, 0.6198], ["O", 0.6351, 0.4222, 0.7536], ["O", 0.1907, 0.4614, 0.377], ["Ti", 0.1392, 0.408, 0.5521], ["Ti", 0.43, 0.7834, 0.5815], ["O", 0.0236, 0.4293, 0.7812], ["O", 0.418, 0.085, 0.5853], ["H", 0.4293, 0.0829, 0.2576], ["H", 0.6747, 0.0594, 0.2449], ["H", 0.5274, 0.1549, 0.3058], ["H", 0.1004, 0.598, 0.2385], ["H", 0.48, 0.7968, 0.8827], ["H", 0.3869, 0.087, 0.8696], ["H", 0.7053, 0.8285, 0.7956], ["H", 0.4475, 0.9681, 0.8297]]}, "definitions": "The barrier for holes is the channel's valence edge less the insulator's, and that for electrons is the insulator's conduction edge less the channel's. By our own rule, the glass's valence edge passes over one filled level for every 20 anions, which in oxides usually puts it 0.2 to 0.7 eV under the highest, and with nitrogen can put it further. Its conduction edge passes over up to as many empty levels that are spread over fewer than ten atoms.", "run_times": ["r²SCAN and HSE06 on the channel in our DFT code, 2 runs (3 to 12 atoms): 17 to 235 s each on 16 vCPUs (AMD EPYC, Intel Xeon).", "melt, quench and vibrations of the glass with PET-MAD, 6 runs (106 atoms): 1,578 to 1,669 s each on 4 vCPUs (AMD EPYC).", "r²SCAN relaxation of the glass in our DFT code, 6 runs (106 atoms): 140 to 824 s each on 16 vCPUs (AMD EPYC, Intel Xeon).", "levels of the glass in our DFT code, once with HSE06 and twice with dielectric-dependent PBE0, 6 runs (106 atoms): 296 to 1,146 s each on 16 vCPUs (AMD EPYC, Intel Xeon).", "melt and quench of the film with PET-MAD, 16 runs (142 atoms): 2,357 to 2,629 s each on 4 vCPUs (AMD EPYC).", "relaxation of the sheet on the film with PET-MAD and D3, 16 runs (178 atoms): 310 to 706 s each on 4 vCPUs (AMD EPYC, Intel Xeon).", "r²SCAN+rVV10 relaxation of the stack in our DFT code, 16 runs (178 atoms): 113 to 426 s each on 16 vCPUs (AMD EPYC, Intel Xeon)."]}